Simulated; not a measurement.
{"formula": "YV0.75Mn0.25O3", "space_group": "Pnma", "property": "random alloy", "of": {"alloy": "YV1-xMnxO3", "x": 0.25}, "method": {"name": "r²SCAN+U (U = 1 eV on V and 1.7 eV on Mn) on a special quasirandom cell of 80 atoms, at 0 K and without the entropy of mixing; the gap is HSE06's without spin–orbit coupling, from that cell's highest filled level to its lowest empty one", "program": "The DFT code, and icet 4.0 for the arrangement", "known_error": "In our tests on 44 magnetic insulators of 3d metals, HSE06 missed the measured gap, mostly an edge of absorption, by 0.7 eV on average, and was usually too wide."}, "notes": ["The gap is that of one small arrangement, whose outermost levels may lie on a few atoms, so it can differ in a larger cell.", "In our tests two codes' mixing energies differed by up to 1.3 meV per atom, which here would be 0.03 eV in the interaction parameter.", "HSE06 can hold up the moments of an open d shell, and open a false gap in a compound that is really a metal, or make a real gap far too wide.", "r²SCAN+U can choose the wrong magnetic order for an end member, or give one to a crystal that really has none.", "The cell holds only 4 Mn atoms, so it is a rough stand-in for a random alloy.", "The distances are means over each shared site's 6 nearest atoms.", "Our list of phases has no other structure of this formula, so none was compared."], "structure": {"cell": {"a": 5.65, "b": 7.6, "c": 5.279}, "sites": [["Y", "4c", 0.0713, 0.25, 0.4804], [{"V": 0.75, "Mn": 0.25}, "4a", 0, 0, 0], ["O", "4c", 0.457, 0.25, 0.615], ["O", "8d", 0.1927, 0.5583, 0.6927]], "relaxed_in": "r²SCAN+U", "starting_structure": "one between the relaxed YVO3 and YMnO3, both begun in the structure of YVO3, which is a measured one from the Crystallography Open Database"}, "values": {"band_gap_eV": 1.39, "mixing_energy_meV_per_atom": 4.9, "interaction_parameter_eV_per_shared_site": 0.131, "formation_energy_eV_per_atom": -3.22, "net_spin_moment_μB_per_atom": 0.5, "mean_sizes_of_spin_moments_in_atomic_spheres_μB": {"V": 1.4, "Mn": 3.75}, "density_g_per_cm3": 5.53, "volume_Å3_per_atom": 11.34, "volume_above_vegards_law_percent": 0.2, "mean_nearest_neighbour_distances_Å": {"V–O": 2.01, "Mn–O": 2.08}}, "ground_state": {"method": "r²SCAN+U", "program": "dft", "energy_above_hull_meV_per_atom": 8}, "notes_on_the_results": {"notes": ["Among measured and predicted phases the hull is of YVO3 (Pnma), YVO4 (I4_1/amd), Y2O3 (Ia-3) and MnO (Fm-3m), and lies 3 meV per atom below the end members in this structure, from which the mixing energy is taken.", "The cell's spins were started in the ferromagnetic order that was found for YVO3, but any on Mn as they lie in YMnO3, with its ions' orbitals filled as in the end members. No other start was tried, so a lower state may exist, and a real alloy's spins may be disordered. The mixing energy is taken from each end member's own lowest state, which for YMnO3 is ferromagnetic.", "The structure is the supercell's average, in YVO3's symmetry, and the atoms lie up to 0.17 Å from its sites. A learned potential took the relaxation's first steps, and DFT finished it.", "The formation energy is relative to hcp Y (ferromagnetic in r²SCAN, unlike the real metal; the moments lower it by about 40 meV per atom), V's fitted energy, Mn's fitted energy and O₂'s fitted energy."]}, "run_times": {"this_property": ["r²SCAN+U single point, 20 runs (20 atoms): from 7 s (90 k-points, light settings) to 74 s (192 k-points, spin-polarised) on 4 vCPUs, summing to 8.9 min.", "r²SCAN+U single point, 45 runs (spin-polarised): from 9 s (20 atoms, 90 k-points, light settings) to 11 min (80 atoms, 48 k-points) on 16 vCPUs, summing to 42 min.", "r²SCAN+U search for the lowest filling of the orbitals, 4 runs (20 atoms, 18 k-points, spin-polarised, light settings): 8 s to 5.8 min each on 4 vCPUs, summing to 6.9 min.", "r²SCAN+U relaxation, 2 runs (20 atoms, spin-polarised): 73 s (90 k-points, 4 steps) and 84 s (36 k-points, 8 steps) on 4 vCPUs.", "r²SCAN+U relaxation (40 atoms, 24 k-points, spin-polarised, 5 steps): 6 s on one H100 GPU.", "r²SCAN+U relaxation, 4 runs (spin-polarised): from 20 s (20 atoms, 192 k-points, 5 steps) to 11 min (80 atoms, 3×3×3 k-mesh, 5 steps) on 16 vCPUs (AMD EPYC), summing to 13 min.", "r²SCAN+U single point with band energies, 6 runs (spin-polarised): from 18 s (20 atoms, 192 k-points, bands at 7 k-points) to 20 min (80 atoms, 48 k-points, bands at 119 k-points) on 16 vCPUs (AMD EPYC), summing to 39 min.", "r²SCAN+U single point with band energies (20 atoms, 200 k-points, bands at 24 k-points, spin-polarised): 64 s on 4 vCPUs (Intel Xeon Platinum 8375C).", "The learned potential PET-OMat, first guess at the structure, which DFT may not use (20 atoms): 11 s on 4 vCPUs (AMD EPYC).", "The learned potential PET-OMat, relaxations of the shaken end members, with the choice of their supercell (80 atoms): 40 s on 4 vCPUs (AMD EPYC).", "icet and the learned potential PET-OMat, search for a special quasirandom structure, and its relaxation to start DFT from (80 atoms): 52 s on 4 vCPUs (AMD EPYC).", "r²SCAN+U relaxation, unconverged, 4 runs (80 atoms, 3×3×3 k-mesh, spin-polarised, 6 steps): 24 to 27 min each on 16 vCPUs (AMD EPYC), summing to 1.7 h.", "HSE06 single point with band energies (80 atoms, 8 k-points, bands at 3 k-points, spin-polarised): 10 min on 32 vCPUs (AMD EPYC).", "Together these used 59 vCPU-hours and 6 s of an H100.", "Its runs, timed or not, include those on its pure end members."]}}